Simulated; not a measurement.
{"formula": "MnTa4S8", "space_group": "P6_3/mmc", "property": "orbital make-up of the electronic states", "method": {"name": "r²SCAN, with Löwdin's projections of the states", "program": "our DFT code", "known_error": "In our tests on 61 crystals, our DFT code and VASP agreed within 0.05 eV on a centre and 1 point on a share nine times in ten, but another choice of orbitals often changes a share by 10 to 60% of itself, and typically moves a centre by 0.1 eV, or by 0.3 for an early metal's d and 0.7 for a metal's p."}, "notes": ["Our DFT code projects the states on free atoms' orbitals, made orthogonal by Löwdin's method, and our own script averages over energy, so counts and shares are approximate.", "A shell's centre is the mean energy of the middle 80% of its filled states, over all its element's atoms, and its marks are the means around their 10% and 90% points. Its count includes its share of the bonds, so a formally empty shell has one too.", "Energies are from the Fermi level, and states are counted down to −12 eV, or −17 for Ta 5d and S 3p. A shell may have gaps between its marks, so its centre is a mean and needn't be a level. Weight in a distant band can pull a mark far out, and the centre too.", "Densities of states are of both spins, and are converged to about 5%, except beside narrow peaks and in dips. Those at the Fermi level are averaged over about 0.1 eV, so beside a steep edge they take in its tail.", "The rest of the states lies in shells that aren't named, such as most elements' outer s, or in no orbital, as between the atoms. Most metals' empty p shells aren't projected on, so their neighbours' counts and shares take in part of that weight.", "These states are calculated without spin–orbit coupling, which would split Ta 5d.", "The remaining notes are on the crystal's structure and ground state.", "Without a U, r²SCAN can turn an insulating sulfide or selenide with moments into a metal, as r²SCAN did GaV₄S₈ in our tests, though most such metals had no gap in HSE06 either.", "r²SCAN can give a metal moments that are too large, or that the real one lacks, and can choose the wrong order."], "structure": {"cell": {"a": 6.678, "c": 12.568}, "sites": [["Mn", "2a", 0, 0, 0], ["Ta", "2b", 0, 0, 0.25], ["Ta", "6h", 0.4933, 0.9866, 0.25], ["S", "4f", "1/3", "2/3", 0.1228], ["S", "12k", 0.1685, 0.337, 0.6272]], "relaxed_in": "r²SCAN", "starting_structure": "a calculated one from the Materials Project"}, "values": {"filled_shells": {"Mn 3d": {"electrons_per_atom": 5.3, "centre_eV": -3.32, "lower_mark_eV": -5.3, "upper_mark_eV": -1.3}, "Ta 5d": {"electrons_per_atom": 3.9, "centre_eV": null, "lower_mark_eV": null, "upper_mark_eV": -0.4}, "S 3p": {"electrons_per_atom": 4.5, "centre_eV": -3.88, "lower_mark_eV": -6.1, "upper_mark_eV": -1.9}}, "states_at_the_fermi_level_per_eV_per_atom": 0.36, "mean_states_per_eV_per_atom_in_ranges_from_the_fermi_level": {"−1.5 to 0 eV": 0.39, "−0.3 to 0 eV": 0.41, "0 to 0.3 eV": 0.24, "0 to 1.5 eV": 0.11}, "shares_at_the_fermi_level_percent": {"Ta 5d": 70, "S 3p": 20, "Mn 3d": 4, "the rest": 6}, "states_at_the_fermi_level_per_eV_per_atom_of_its_element": {"Mn 3d": 0.18, "Ta 5d": 0.81, "S 3p": 0.12}}, "ground_state": {"method": "r²SCAN", "program": "our DFT code", "energy_above_hull_meV_per_atom": 0, "magnetic_order": "ferromagnetic"}, "notes_on_the_results": {"notes": ["Part of Ta 5d lies far down, among the s bands, which pull its lower mark down to −9.8 eV, and can pull its centre too, which comes out at −3.30 eV, so neither is given as a value.", "Within 1.5 eV of the Fermi level the density of states, per eV and atom and averaged over about 0.1 eV, is highest (0.73) at −0.35 eV. It stays above half of that from −0.93 to −0.18 eV. Within 1.5 eV of the Fermi level it is lowest (0.013) at +1.20 eV."]}, "run_times": {"this_property": ["Our DFT code, r²SCAN single point with density of states (26 atoms, 108 k-points, 864-point k-mesh for the density of states, spin-polarised): 2.6 min on 16 vCPUs (AMD EPYC)."]}}